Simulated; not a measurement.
{"formula": "ScNi", "space_group": "Pm-3m", "property": "relaxed structure and ground state", "method": {"name": "vdW-DF3-opt2", "program": "VASP 6.6.1", "in_general": "The crystal is relaxed with density functional theory in VASP, a plane-wave PAW code, using vdW-DF3-opt2, a nonlocal van der Waals functional, with spin. DFT starts from a learned potential's guess (PET-MAD or PET-OMat) where that lies near the starting structure, and from the starting structure too where the guess goes far. A few collinear magnetic orders are tried wherever a moment survives, and the relaxation keeps the starting symmetry unless such an order lowers it. All this is at 0 K, for perfectly ordered crystals, without zero-point energy, spin–orbit coupling or a Hubbard U. VASP gives the energies, forces and stresses, and our own optimiser moves the atoms and the cell, with the stress corrected for the finite cutoff."}, "structure": {"cell": {"a": 3.138}, "sites": [["Sc", "1a", 0, 0, 0], ["Ni", "1b", 0.5, 0.5, 0.5]], "relaxed_in": "vdW-DF3-opt2", "starting_structure": "a measured one from the Crystallography Open Database", "before_relaxation": {"space_group": "Pm-3m", "cell": {"a": 3.171}, "sites": [["Sc", "1a", 0, 0, 0], ["Ni", "1b", 0.5, 0.5, 0.5]]}}, "values": {"volume_Å3_per_atom": 15.45, "density_g_per_cm3": 5.57, "formation_energy_eV_per_atom": -0.554, "band_gap_eV": 0.0, "magnetic_order": "none"}, "measured": ["Measured at an unlisted temperature: a = 3.171 Å (Transactions of the Metallurgical Society of AIME 224, 1082, 1962; COD 1523178). The relaxed volume is 3.1% smaller."], "notes_on_the_results": {"notes": ["Relaxed ScNi: space group Pm-3m, 2 atoms in the primitive cell, 15.45 Å³ per atom, 5.57 g/cm³", "Neighbours: Sc has 8 Ni at 2.72 Å and 6 Sc at 3.14 Å. Ni has 8 Sc at 2.72 Å and 6 Ni at 3.14 Å.", "Formation energy: −0.554 eV per atom, from hcp Sc (space group P6_3/mmc) and ferromagnetic fcc Ni (space group Fm-3m).", "Magnetism: no moments. No lower state came from starting with parallel or opposed spins.", "Band gap (vdW-DF3-opt2): none, so it is a metal. The density of states at the Fermi level, averaged over about 0.1 eV, is 0.67 per eV per atom."]}, "run_times": {"this_calculation": ["VASP, vdW-DF3-opt2 single point, 14 runs (light settings): from 11 s (2 atoms, 1,372 k-points) to 78 s (4 atoms, 686 k-points, spin-polarised) on 16 vCPUs, summing to 9.7 min.", "The learned potential PET-OMat, finite-difference Hessian to precondition DFT's relaxation, 2 runs (2 atoms): 8 to 11 s each on 4 vCPUs (AMD EPYC).", "VASP, vdW-DF3-opt2 relaxation, 2 runs (2 atoms): 48 s (1,458 k-points, 3 steps) and 92 s (3,456 k-points, 5 steps) on 16 vCPUs (Intel Xeon).", "VASP, vdW-DF3-opt2 single point with band energies (2 atoms, 1,372 k-points, bands at 140 k-points): 30 s on 16 vCPUs (AMD EPYC).", "Together these used 3.4 vCPU-hours."]}}